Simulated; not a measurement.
{"formula": "TlAgRuF6", "space_group": "C2", "property": "Bader charges", "method": {"name": "r²SCAN, with Bader's analysis of the density", "program": "our DFT code", "known_error": "In our tests on over 100 crystals, our DFT code's and VASP's mean charges of an element differed by 0.01 e in the median, and by about 0.3 e at most, in perchlorates, where our DFT code's match a calculation with all the electrons."}, "notes": ["A Bader charge is not an oxidation state: in a salt it's usually smaller, and in an alloy it also counts how the atoms share the space.", "Our own script averages the atoms' charges, and gives any maximum of the density on a bond between two like atoms of a non-metal or metalloid to those atoms.", "The values leave out spin–orbit coupling.", "The remaining notes are on the crystal's structure and ground state.", "The magnetic orders were compared without spin–orbit coupling, which is strong on Ru, and can change which is lowest.", "r²SCAN can choose the wrong magnetic order, or give one to a crystal that really has none."], "caution": "The crystal's structure or ground state is in some doubt; see the notes after the results.", "values": {"mean_charges_e": {"Tl": 0.94, "Ag": 0.81, "Ru": 2.19, "F": -0.66}, "mean_basin_volumes_Å3": {"Tl": 31.3, "Ag": 21.5, "Ru": 10.7, "F": 15.6}}, "structure": {"cell": {"a": 6.349, "b": 9.665, "c": 5.32, "beta": 92.32}, "sites": [["Tl", "2a", 0, 0, 0], ["Ag", "2b", 0, 0.7053, 0.5], ["Ru", "2b", 0, 0.3403, 0.5], ["F", "4c", 0.1394, 0.4862, 0.6859], ["F", "4c", 0.1496, 0.199, 0.6885], ["F", "4c", 0.2328, 0.3327, 0.272]], "relaxed_in": "r²SCAN", "starting_structure": "a calculated one from the Alexandria database"}, "ground_state": {"method": "r²SCAN", "program": "our DFT code", "energy_above_hull_meV_per_atom": 29, "magnetic_order": "antiferromagnetic"}, "notes_on_the_results": {"notes": ["The basins leave out 4% of the cell, where the density is under 0.001 electrons per bohr³.", "The remaining notes are on the crystal's structure and ground state.", "The crystal's relaxation began in space group P312 with 9 atoms in the primitive cell, and didn't keep that symmetry.", "Without a U, the gap in r²SCAN of a compound with moments on an open d shell can be several times too narrow."]}, "run_times": {"this_property": ["Our DFT code, r²SCAN single point with Bader charges (18 atoms, 144 k-points, spin-polarised): 68 s on 16 vCPUs (Intel Xeon)."]}}